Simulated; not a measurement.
{"formula": "LiTlI4", "space_group": "I-4", "property": "orbital make-up of the electronic states", "method": {"name": "r²SCAN+rVV10, with Löwdin's projections of the states", "program": "our DFT code", "known_error": "In our tests on 61 crystals, our DFT code and VASP agreed within 0.05 eV on a centre and 1 point on a share nine times in ten, but another choice of orbitals often changes a share by 10 to 60% of itself, and typically moves a centre by 0.1 eV, or by 0.3 for an early metal's d and 0.7 for a metal's p."}, "notes": ["Our DFT code projects the states on free atoms' orbitals, made orthogonal by Löwdin's method, and our own script averages over energy, so counts and shares are approximate.", "A shell's centre is the mean energy of the middle 80% of its filled states, over all its element's atoms, and its marks are the means around their 10% and 90% points. Its count includes its share of the bonds, so a formally empty shell has one too.", "Energies are from the valence-band top, and states are counted down to −17 eV. A shell may have gaps between its marks, so its centre is a mean and needn't be a level. Weight in a distant band can pull a mark far out, and the centre too.", "The shares of the highest filled and the lowest empty state are means over any states that are degenerate with them. Those within 0.3 eV can differ, since a flatter band nearby can outweigh that state.", "The rest of the states lies in shells that aren't named, such as most elements' outer s, or in no orbital, as between the atoms. Most metals' empty p shells aren't projected on, so their neighbours' counts and shares take in part of that weight.", "These states are calculated without spin–orbit coupling, which would split I 5p and Tl 6p.", "The remaining notes are on the crystal's structure and ground state.", "The gap of a halide in r²SCAN+rVV10 is typically 25 to 35% too narrow, by our tests.", "With spin–orbit coupling a gap in r²SCAN+rVV10 is usually too narrow, so it needn't be nearer the real one than the gap without."], "structure": {"cell": {"a": 6.266, "c": 12.185}, "sites": [["Li", "2a", 0, 0, 0], ["Tl", "2c", 0, 0.5, 0.25], ["I", "8g", 0.2498, 0.2273, 0.381]], "relaxed_in": "r²SCAN+rVV10", "starting_structure": "a calculated one from the Alexandria database"}, "values": {"filled_shells": {"Tl 6s": {"electrons_per_atom": 1.3, "centre_eV": -6.03, "lower_mark_eV": -11.0, "upper_mark_eV": -5.4}, "Tl 6p": {"electrons_per_atom": 1.6, "centre_eV": null, "lower_mark_eV": null, "upper_mark_eV": -1.4}, "I 5p": {"electrons_per_atom": 5.3, "centre_eV": -1.28, "lower_mark_eV": -2.8, "upper_mark_eV": -0.3}}, "shares_within_0.3_eV_of_the_valence_band_top_percent": {"I 5p": 98, "the rest": 1}, "shares_within_0.3_eV_of_the_conduction_band_bottom_percent": {"I 5p": 62, "Tl 6s": 33, "the rest": 5}, "shares_of_the_highest_filled_state_percent": {"I 5p": 99, "the rest": 1}, "shares_of_the_lowest_empty_state_percent": {"I 5p": 62, "Tl 6s": 34, "the rest": 5}}, "ground_state": {"method": "r²SCAN+rVV10", "program": "our DFT code", "energy_above_hull_meV_per_atom": 49, "magnetic_order": "none"}, "notes_on_the_results": {"notes": ["Part of Tl 6p lies far down, among the s bands, which pull its lower mark down to −12.1 eV, and can pull its centre too, which comes out at −4.36 eV, so neither is given as a value."]}, "run_times": {"this_property": ["Our DFT code, r²SCAN+rVV10 single point with density of states (6 atoms, 5×5×5 k-mesh, 10×10×10 k-mesh for the density of states): 29 s on 16 vCPUs (Intel Xeon)."]}}